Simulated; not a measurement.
{"formula": "Sn2O3", "space_group": "R-3", "property": "band gap under pressure", "method": {"name": "r²SCAN+rVV10, from cells of slightly less and more volume with the shape and atoms relaxed, at 0 K", "program": "dft", "known_error": "In our tests of r²SCAN on nine mostly stiff crystals without moments, the gap's dE/d ln V was on average 1.0 eV from the measured one and its dE/dP 7 meV per GPa, though a soft crystal's error per GPa can be many times that."}, "notes": ["Its molecules, chains or layers are only weakly bound to one another, so the modulus, and any slope per GPa, is rough.", "The slopes leave out spin–orbit coupling, which can change them.", "The remaining notes are on the crystal's structure and ground state.", "The gap in r²SCAN+rVV10 is typically 20 to 30% too narrow, by our tests."], "caution": "The crystal's structure or ground state is in some doubt; see the notes after the results.", "structure": {"cell": {"a": 5.314, "c": 20.602}, "sites": [["Sn", "6c", 0, 0, 0.1072], ["Sn", "6c", 0, 0, 0.3331], ["O", "18f", 0.0009, 0.3472, 0.0541]], "relaxed_in": "r²SCAN+rVV10", "starting_structure": "a calculated one from the Open Quantum Materials Database"}, "values": {"gap_slope_with_pressure_meV_per_GPa": -196, "gap_slope_with_log_volume_eV": 4.65, "least_direct_gap_slope_with_log_volume_eV": -1.47, "hydrostatic_bulk_modulus_GPa": 23.7}, "ground_state": {"method": "r²SCAN+rVV10", "program": "dft", "energy_above_hull_meV_per_atom": 85, "band_gap_eV": 2.65, "band_gap_with_spin_orbit_eV": 2.64, "magnetic_order": "none"}, "notes_on_the_results": {"notes": ["With 2% less and more volume (steps of 0.02 in ln V), and the shape and atoms relaxed, the pressure changes by +0.54 and −0.41 GPa, which is a bulk modulus of 23.7 GPa. Each 1% of volume changes a by 0.05% and c by 0.89%.", "The r²SCAN+rVV10 gap changes by −91 meV when squeezed and by +95 meV when stretched, so dE/d ln V is 4.65 eV and dE/dP is −196.5 meV per GPa.", "The least direct gap changes by +33 meV when squeezed and by −25 meV when stretched, so its dE/d ln V is −1.47 eV and its dE/dP is 62.2 meV per GPa.", "The remaining notes are on the crystal's structure and ground state.", "Only estimates put some other structures of this formula higher, so one may still be lower. They rest partly on a stored DFT result in the DFT code's r²SCAN, shifted by a fit to the scale of the DFT code's r²SCAN+rVV10, and partly on a structure that a learned potential relaxed, and DFT didn't."]}, "run_times": {"this_property": ["r²SCAN+rVV10 relaxation in a fixed cell, 5 runs (10 atoms, 245 k-points): from 6 s (2 steps) to 14 s (4 steps) on 16 vCPUs, summing to 46 s.", "r²SCAN+rVV10 single point with band energies, 3 runs (10 atoms, 81 k-points): from 9 s (bands at 26 k-points) to 11 s (bands at 52 k-points) on 4 vCPUs (AMD EPYC), summing to 30 s.", "Together these used 14 vCPU-minutes."]}}